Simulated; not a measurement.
{"formula": "Ba6Sn2N", "space_group": "P2_1/c", "property": "orbital make-up of the electronic states", "method": {"name": "r²SCAN, with Löwdin's projections of the states", "program": "our DFT code", "known_error": "In our tests on 61 crystals, our DFT code and VASP agreed within 0.05 eV on a centre and 1 point on a share nine times in ten, but another choice of orbitals often changes a share by 10 to 60% of itself, and typically moves a centre by 0.1 eV, or by 0.3 for an early metal's d and 0.7 for a metal's p."}, "notes": ["Our DFT code projects the states on free atoms' orbitals, made orthogonal by Löwdin's method, and our own script averages over energy, so counts and shares are approximate.", "A shell's centre is the mean energy of the middle 80% of its filled states, over all its element's atoms, and its marks are the means around their 10% and 90% points. Its count includes its share of the bonds, so a formally empty shell has one too.", "What a shell has below the lowest energy that is counted, as in the 2s bands of N, O and F, is left out, so its count can be short.", "Energies are from the valence-band top, and states are counted down to −12 eV, or −17 for Ba 5p and Sn 5s. A shell may have gaps between its marks, so its centre is a mean and needn't be a level. Weight in a distant band can pull a mark far out, and the centre too.", "The shares of the highest filled and the lowest empty state are means over any states that are degenerate with them. Those within 0.3 eV can differ, since a flatter band nearby can outweigh that state.", "The rest of the states lies in shells that aren't named, such as most elements' outer s, or in no orbital, as between the atoms. Most metals' empty p shells aren't projected on, so their neighbours' counts and shares take in part of that weight.", "The empty d shell of Ba is projected on for the shares, and not for the counts.", "The d shell of Ba is wide enough to take in part of the neighbours' states, so its weight in the filled states can be too high.", "These states are calculated without spin–orbit coupling, which would split Ba 5p and Sn 5p.", "The remaining notes are on the crystal's structure and ground state.", "r²SCAN can choose the wrong magnetic order, or give one to a crystal that really has none."], "caution": "The crystal's structure or ground state is in some doubt; see the notes after the results.", "structure": {"cell": {"a": 7.964, "b": 7.929, "c": 13.79, "beta": 125.28}, "sites": [["Ba", "4e", 0.1751, 0.0053, 0.2371], ["Ba", "4e", 0.2401, 0.7339, 0.031], ["Ba", "4e", 0.2973, 0.211, 0.0332], ["Sn", "4e", 0.2554, 0.023, 0.7496], ["N", "2a", 0, 0, 0]], "relaxed_in": "r²SCAN", "starting_structure": "a calculated one from the Alexandria database"}, "values": {"filled_shells": {"Ba 5p": {"electrons_per_atom": 6.0, "centre_eV": -14.12, "lower_mark_eV": -14.6, "upper_mark_eV": -13.7}, "Sn 5s": {"electrons_per_atom": 1.7, "centre_eV": -6.27, "lower_mark_eV": -6.4, "upper_mark_eV": -6.1}, "Sn 5p": {"electrons_per_atom": 4.3, "centre_eV": -0.89, "lower_mark_eV": -1.5, "upper_mark_eV": -0.5}, "N 2p": {"electrons_per_atom": 4.7, "centre_eV": -2.17, "lower_mark_eV": -2.4, "upper_mark_eV": -1.6}}, "shares_within_0.3_eV_of_the_valence_band_top_percent": {"Sn 5p": 60, "Ba 5d": 29, "N 2p": 3, "the rest": 8}, "shares_within_0.3_eV_of_the_conduction_band_bottom_percent": {"Ba 5d": 87, "Sn 5p": 4, "Sn 5s": 1, "N 2p": 1, "the rest": 8}, "shares_of_the_highest_filled_state_percent": {"Sn 5p": 75, "Ba 5d": 18, "N 2p": 2, "the rest": 5}, "shares_of_the_lowest_empty_state_percent": {"Ba 5d": 91, "Sn 5p": 2, "the rest": 7}}, "ground_state": {"method": "r²SCAN", "program": "our DFT code", "energy_above_hull_meV_per_atom": 0, "magnetic_order": "antiferromagnetic"}, "notes_on_the_results": {"notes": ["The highest energy at which Ba 5p holds most of the states is −13.71 eV, and the next band begins 1.75 eV above that.", "The remaining notes are on the crystal's structure and ground state.", "Each spin is spread over several atoms or lies between them. The spin density's absolute value adds up to 0.97 μB per formula unit, and the moments within atomic spheres, without their signs, to 0.15. The state that counts as parallel spins has a net moment of 1.00 μB per formula unit.", "The ground state's band edges weren't searched for again with spin–orbit coupling, so its gap with that may be too wide."]}, "run_times": {"this_property": ["Our DFT code, r²SCAN single point with density of states, 2 runs (36 atoms, 36 k-points, 140-point k-mesh for the density of states, spin-polarised): 19 to 21 min each on 16 vCPUs (Intel Xeon).", "Of these, the runs added for the analysis of the shells (methods run: r²SCAN) used 5.6 vCPU-hours.", "Of these, the runs added for the analysis of the band edges (methods run: r²SCAN) used 5.0 vCPU-hours.", "A calculation may also rest on runs that weren't added for it."]}}